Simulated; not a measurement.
{"formula": "BaBiSe2F", "space_group": "P4/nmm", "property": "relaxed structure and formation energy", "method": {"name": "r²SCAN+rVV10", "program": "dft", "known_error": "On compounds with a large volume per atom in our tests, it missed measured formation enthalpies by 0.06 eV per atom and volumes by 1.7% on average. Its competing phases and elements may have used any of our builds. Put on one zero, their energies agreed within 0.13 meV per atom in nine of ten, but about one magnetic run in fifty ended in another state."}, "notes": ["A learned potential took the relaxation's first steps, and DFT finished it. No distortion of lower symmetry was looked for, except any that an order of spins or orbitals brings, so the crystal may be unstable against one.", "The values with spin–orbit coupling rest on a further run, with no atom moved. All the others leave it out. In our tests on four compounds of Pb, formation energies lay 0.12 eV per atom below measured enthalpies on average without the coupling, and 0.03 below with it.", "The hull is built from a list of measured and predicted phases of these elements, in the same method. Most of those were relaxed by a learned potential and then loosely by DFT, which in a few left the potential's cell as it was.", "Without spin–orbit coupling, which lowers free atoms of Tl, Pb, Bi and Po, the cohesive energy is too high.", "A label such as Se1 counts that element's sites, in the structure's order.", "The formation energy is relative to bcc Ba, rhombohedral Bi, trigonal Se and F₂ molecules.", "Our list of phases has no other structure of this formula, so none was compared.", "Its two gaps alone don't show whether spin–orbit coupling has inverted the bands.", "Without spin–orbit coupling, the gap in r²SCAN+rVV10 of a compound of Pb, Bi or Po can be far wider than the real one, as it is in PbTe and Bi₂Te₃.", "With spin–orbit coupling a gap in r²SCAN+rVV10 is usually too narrow, unless the bands are inverted, so it needn't be nearer the real one than the gap without."], "values": {"formation_energy_eV_per_atom": -1.969, "energy_above_hull_meV_per_atom": 26, "cohesive_energy_eV_per_atom": 4.18, "band_gap_eV": 0.86, "gap_is_direct": true, "least_direct_gap_eV": 0.86, "density_g_per_cm3": 6.49, "volume_Å3_per_atom": 26.78, "magnetic_order": "none", "formation_energy_with_spin_orbit_eV_per_atom": -1.923, "band_gap_with_spin_orbit_eV": 0.4, "least_direct_gap_with_spin_orbit_eV": 0.4, "dimensions_of_bonding": 3, "is_polar": false, "nearest_neighbours_Å": {"Bi–Se": 2.61, "Ba–F": 2.63}, "neighbours": {"Ba": "4 F at 2.63 Å and 4 Se at 3.31 Å", "Bi": "6 Se (1 at 2.61, 4 at 3.03 and 1 at 3.39 Å)", "Se1": "5 Bi (4 at 3.03 and 1 at 3.39 Å)", "Se2": "1 Bi at 2.61 Å and 4 Ba at 3.31 Å", "F": "4 Ba at 2.63 Å"}, "lowest_mixture_of_other_formulas": [{"formula": "BaBi2Se4", "space_group": "P-6", "share_of_atoms": 0.7, "formation_energy_eV_per_atom": -1.04, "structure_is_by_analogy": true}, {"formula": "BaF2", "space_group": "Fm-3m", "share_of_atoms": 0.3, "formation_energy_eV_per_atom": -4.222, "structure_is_from": "the Materials Project"}], "energy_above_that_mixture_meV_per_atom": 26}, "structure": {"origin_choice": 2, "cell": {"a": 4.263, "c": 14.737}, "sites": [["Ba", "2c", 0.25, 0.25, 0.1048], ["Bi", "2c", 0.25, 0.25, 0.6254], ["Se", "2c", 0.25, 0.25, 0.3952], ["Se", "2c", 0.25, 0.25, 0.8023], ["F", "2a", 0.75, 0.25, 0]], "relaxed_in": "r²SCAN+rVV10", "before_relaxation": {"source": "a calculated one, made by putting other elements into a structure from the Materials Project or the Crystallography Open Database and relaxing it with the learned potential PET-OMat", "space_group": "P4/nmm", "origin_choice": 2, "cell": {"a": 4.313, "c": 15.059}, "sites": [["Ba", "2c", 0.25, 0.25, 0.1056], ["Bi", "2c", 0.25, 0.25, 0.6251], ["Se", "2c", 0.25, 0.25, 0.3977], ["Se", "2c", 0.25, 0.25, 0.8008], ["F", "2a", 0.75, 0.25, 0]]}}, "notes_on_the_results": {"notes": ["Through its 4 Se and 4 F, Ba shares faces with 4 Ba, edges with 4 Ba, and corners with 4 Ba and 4 Bi. Through its 6 Se, Bi shares edges with 8 Bi, and corners with 4 Ba and 4 Bi (Bi–Se–Bi 169°).", "No moments survive from a start with parallel spins.", "The band gap is direct, at a point near k = (0.47, 0, 0). Here k is in the reciprocal axes of the conventional cell."]}, "run_times": {"relaxation_and_ground_state": ["The learned potential PET-MAD, first guess at the structure, which DFT may not use (10 atoms): 13 s on 4 vCPUs (AMD EPYC).", "r²SCAN+rVV10 single point, 2 runs (10 atoms): 11 s (32 k-points, spin-polarised) and 11 s (50 k-points) on 4 vCPUs (AMD EPYC).", "r²SCAN+rVV10 relaxation (10 atoms, 64 k-points, 8 steps): 27 s on 4 vCPUs (AMD EPYC).", "r²SCAN+rVV10 relaxation (10 atoms, 144 k-points, 2 steps): 8 s on 16 vCPUs (AMD EPYC).", "r²SCAN+rVV10 single point with band energies (10 atoms, 100 k-points, bands at 78 k-points): 13 s on 16 vCPUs (AMD EPYC).", "r²SCAN+rVV10 single point with band energies, 5 runs (10 atoms, 100 k-points): from 12 s (bands at 14 k-points) to 25 s (bands at 10 k-points) on 4 vCPUs (AMD EPYC), summing to 87 s.", "r²SCAN+rVV10+SOC single point with band energies, 2 runs (10 atoms, 50 k-points): 15 s (bands at 9 k-points) and 25 s (with a search for the band edges over many further k-points) on 16 vCPUs (AMD EPYC).", "Together these used 26 vCPU-minutes."]}}